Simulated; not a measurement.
{"formula": "Sr5Au4Sn", "space_group": "P4/mmm", "property": "electric field gradients and quadrupole couplings", "method": {"name": "r²SCAN", "program": "dft", "known_error": "These runs use's own PAW data, which differ from the ground state's."}, "notes": ["The gradients are for atoms at rest. Vzz is the tensor's principal value of largest size. A coupling is the size of eQVzz/h, for the isotope's tabulated quadrupole moment Q (Stone, IAEA, INDC(NDS)-0833, 2021). A site's number counts its element's sites in the structure's order.", "Spin–orbit coupling is left out, which can move the gradients at and beside Au and Sn. In our tests it moved some heavy elements' by next to nothing, and Bi's in Bi₂Se₃ by over half."], "caution": "Some of these results are doubtful; see the notes after them.", "structure": {"cell": {"a": 3.817, "c": 19.637}, "sites": [["Sr", "1a", 0, 0, 0], ["Sr", "2g", 0, 0, 0.1934], ["Sr", "2g", 0, 0, 0.3877], ["Au", "2h", 0.5, 0.5, 0.0957], ["Au", "2h", 0.5, 0.5, 0.2887], ["Sn", "1d", 0.5, 0.5, 0.5]], "relaxed_in": "r²SCAN", "starting_structure": "a guess, made by putting other elements into a known structure and scaling its cell"}, "values": {"sites": {"Sr1": {"Vzz_1e21_V_per_m2": 0.66, "asymmetry": 0.0, "isotope": "87Sr", "quadrupole_coupling_size_MHz": 4.84, "highest_NQR_line_MHz": 0.806}, "Sr2": {"Vzz_1e21_V_per_m2": -0.7, "asymmetry": 0.0, "isotope": "87Sr", "quadrupole_coupling_size_MHz": 5.18, "highest_NQR_line_MHz": 0.864}, "Sr3": {"Vzz_1e21_V_per_m2": -1.28, "asymmetry": 0.0, "isotope": "87Sr", "quadrupole_coupling_size_MHz": 9.44, "highest_NQR_line_MHz": 1.57}, "Au1": {"Vzz_1e21_V_per_m2": 2.83, "asymmetry": 0.0, "Vzz_axis": "along c", "isotope": "197Au", "quadrupole_coupling_size_MHz": 37.5, "highest_NQR_line_MHz": 18.7}, "Au2": {"Vzz_1e21_V_per_m2": 5.71, "asymmetry": 0.0, "Vzz_axis": "along c", "isotope": "197Au", "quadrupole_coupling_size_MHz": 75.5, "highest_NQR_line_MHz": 37.7}, "Sn": {"Vzz_1e21_V_per_m2": -20.1, "asymmetry": 0.0}}}, "ground_state": {"method": "r²SCAN", "program": "dft", "energy_above_hull_meV_per_atom": 65, "magnetic_order": "none"}, "notes_on_the_results": {"notes": ["At Au1, a coarser mesh of k-points changes the gradient by 8%.", "By Löwdin's projections in the DFT code, Au1's d orbitals hold 9.71 electrons, and dxy + dx²−y² − (dxz + dyz)/2 − dz² is 0.00, with z along the axis of Vzz; Au2's d orbitals hold 9.71 electrons, and dxy + dx²−y² − (dxz + dyz)/2 − dz² is −0.01, with z along the axis of Vzz. These counts move charge from anions to cations, so they compare only between sites with like neighbours, and to about 0.03 electron. A positive imbalance makes Vzz more positive, but uneven p orbitals, which aren't counted, often outweigh it.", "The gradient at Au1 and Au2 is less sure than the known error says. Those of linear gold(I) were 11 to 38% too small, and those of square-planar gold(III) up to 1.9 mm/s off, most of all where the measured one is near zero.", "At Sr1, Sr2, Sr3 and Sn, a coarser mesh of k-points may change the gradient by up to a quarter, or by 0.04 × 10²¹ V/m² where it is small.", "The remaining notes are on the crystal's structure and ground state.", "The crystal's relaxation moved far from the starting structure."]}, "run_times": {"this_property": ["r²SCAN single point with electric field gradients (10 atoms, 1,350 k-points): 65 s on 4 vCPUs (Intel Xeon).", "r²SCAN single point with electric field gradients on a coarser k-mesh as a check (10 atoms, 676 k-points): 42 s on 4 vCPUs (Intel Xeon).", "r²SCAN single point (10 atoms, 324 k-points): 28 s on 4 vCPUs (AMD EPYC).", "Together these used 9.0 vCPU-minutes."]}}